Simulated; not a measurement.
{"formula": "MoAlB4", "space_group": "Immm", "property": "orbital make-up of the electronic states", "method": {"name": "r²SCAN, with Löwdin's projections of the states", "program": "our DFT code", "known_error": "In our tests on 61 crystals, our DFT code and VASP agreed within 0.05 eV on a centre and 1 point on a share nine times in ten, but another choice of orbitals often changes a share by 10 to 60% of itself, and typically moves a centre by 0.1 eV, or by 0.3 for an early metal's d and 0.7 for a metal's p."}, "notes": ["Our DFT code projects the states on free atoms' orbitals, made orthogonal by Löwdin's method, and our own script averages over energy, so counts and shares are approximate.", "A shell's centre is the mean energy of the middle 80% of its filled states, over all its element's atoms, and its marks are the means around their 10% and 90% points. Its count includes its share of the bonds, so a formally empty shell has one too.", "Energies are from the Fermi level, and states are counted down to −17 eV. A shell may have gaps between its marks, so its centre is a mean and needn't be a level. Weight in a distant band can pull a mark far out, and the centre too.", "Densities of states are of both spins, and are converged to about 5%, except beside narrow peaks and in dips. Those at the Fermi level are averaged over about 0.1 eV, so beside a steep edge they take in its tail.", "The rest of the states lies in shells that aren't named, such as most elements' outer s, or in no orbital, as between the atoms. Most metals' empty p shells aren't projected on, so their neighbours' counts and shares take in part of that weight."], "values": {"filled_shells": {"Mo 4d": {"electrons_per_atom": 5.2, "centre_eV": -3.82, "lower_mark_eV": -9.1, "upper_mark_eV": -0.6}, "Al 3p": {"electrons_per_atom": 1.4, "centre_eV": -8.73, "lower_mark_eV": -14.0, "upper_mark_eV": -3.6}, "B 2p": {"electrons_per_atom": 2.6, "centre_eV": -6.17, "lower_mark_eV": -11.4, "upper_mark_eV": -2.4}}, "states_at_the_fermi_level_per_eV_per_atom": 0.27, "mean_states_per_eV_per_atom_in_ranges_from_the_fermi_level": {"−1.5 to 0 eV": 0.19, "−0.3 to 0 eV": 0.23, "0 to 0.3 eV": 0.33, "0 to 1.5 eV": 0.25}, "shares_at_the_fermi_level_percent": {"Mo 4d": 63, "B 2p": 25, "Al 3p": 2, "the rest": 9}, "states_at_the_fermi_level_per_eV_per_atom_of_its_element": {"Mo 4d": 1.03, "Al 3p": 0.036, "B 2p": 0.1}}, "structure": {"cell": {"a": 2.973, "b": 5.14, "c": 6.715}, "sites": [["Mo", "2a", 0, 0, 0], ["Al", "2c", 0.5, 0.5, 0], ["B", "8l", 0, 0.3361, 0.2448]], "relaxed_in": "r²SCAN", "starting_structure": "a calculated one from the Open Quantum Materials Database"}, "ground_state": {"method": "r²SCAN", "program": "our DFT code", "energy_above_hull_meV_per_atom": 43, "magnetic_order": "none"}, "notes_on_the_results": {"notes": ["Within 1.5 eV of the Fermi level the density of states, per eV and atom and averaged over about 0.1 eV, is highest (0.34) at +0.15 eV. It stays above half of that from −0.93 to +0.62 eV. Within 1.5 eV of the Fermi level it is lowest (0.14) at −1.05 eV."]}, "run_times": {"this_property": ["Our DFT code, r²SCAN single point with density of states (6 atoms, 14×14×14 k-mesh, 25×25×25 k-mesh for the density of states): 9 s on 16 vCPUs (AMD EPYC)."]}}